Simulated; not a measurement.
{"formula": "C14H16N2O6Zn", "space_group": "P-1", "property": "relaxed structure and formation energy", "method": {"name": "r²SCAN+rVV10", "program": "dft", "known_error": "On molecular and organic crystals with hydrogen in our tests, none with a Hubbard U, it put 14 formation energies 0.1 eV per atom below their measured enthalpies, and made volumes 5% too small, on average. Its competing phases and elements may have used any of our builds. Put on one zero, their energies agreed within 0.13 meV per atom in nine of ten, but about one magnetic run in fifty ended in another state."}, "notes": ["The hull is built from a list of measured and predicted phases of these elements, in the same method. Most of those were relaxed by a learned potential and then loosely by DFT, which in a few left the potential's cell as it was.", "The formation energy leaves out zero-point energy, which matters with so much hydrogen.", "The cohesive energy is relative to free atoms, and not to free molecules.", "An organic compound can lie far above the hull and still keep, since its bonds change only over high barriers.", "The groups are judged by their atoms' distances, and leave out bonds to metals.", "A label such as H1 counts that element's sites, in the structure's order.", "The formation energy is relative to N₂ molecules, H₂ molecules, hcp Zn, graphite and O₂ molecules.", "Our list of phases has no other structure of this formula, so none was compared.", "In a crystal of molecules, the gap in r²SCAN+rVV10 was typically 35 to 45% narrower than by G₀W₀ in our tests."], "structure": {"cell": {"a": 5.032, "b": 6.417, "c": 12.581, "alpha": 107.16, "beta": 93.74, "gamma": 110.59}, "sites": [["N", "2i", 0.0734, 0.9623, 0.8345], ["H", "2i", 0.0167, 0.7572, 0.3416], ["H", "2i", 0.2199, 0.9901, 0.5421], ["H", "2i", 0.2014, 0.488, 0.548], ["H", "2i", 0.2526, 0.713, 0.8115], ["H", "2i", 0.3731, 0.4426, 0.1018], ["H", "2i", 0.4448, 0.6956, 0.9736], ["H", "2i", 0.5065, 0.2695, 0.4593], ["H", "2i", 0.5135, 0.624, 0.655], ["Zn", "1a", 0, 0, 0], ["C", "2i", -0.0045, 0.1056, 0.7925], ["C", "2i", 0.046, 0.1208, 0.6874], ["C", "2i", 0.1588, 0.7567, 0.1368], ["C", "2i", 0.1738, 0.9795, 0.624], ["C", "2i", 0.1918, 0.8238, 0.7729], ["C", "2i", 0.2444, 0.8231, 0.6653], ["C", "2i", 0.3714, 0.6588, 0.5991], ["O", "2i", 0.1841, 0.777, 0.0401], ["O", "2i", 0.2552, 0.6398, 0.1794], ["O", "2i", 0.3985, 0.2916, 0.0698]], "relaxed_in": "r²SCAN+rVV10", "before_relaxation": {"source": "a measured one from the Crystallography Open Database", "space_group": "P-1", "cell": {"a": 5.17, "b": 6.462, "c": 12.278, "alpha": 104.68, "beta": 90.65, "gamma": 109.49}, "sites": [["N", "2i", 0.094, 0.9743, 0.8309], ["H", "2i", 0.0124, 0.7887, 0.355], ["H", "2i", 0.2021, 0.9921, 0.5357], ["H", "2i", 0.2517, 0.5663, 0.5336], ["H", "2i", 0.2825, 0.751, 0.796], ["H", "2i", 0.359, 0.4095, 0.0932], ["H", "2i", 0.4801, 0.7048, 0.9683], ["H", "2i", 0.4907, 0.2186, 0.465], ["H", "2i", 0.499, 0.6527, 0.6282], ["Zn", "1a", 0, 0, 0], ["C", "2i", 0.0047, 0.1093, 0.785], ["C", "2i", 0.048, 0.1148, 0.6749], ["C", "2i", 0.1533, 0.7552, 0.1414], ["C", "2i", 0.174, 0.9862, 0.6097], ["C", "2i", 0.2191, 0.8459, 0.7659], ["C", "2i", 0.257, 0.85, 0.6548], ["C", "2i", 0.3914, 0.6989, 0.5812], ["O", "2i", 0.1819, 0.7811, 0.0433], ["O", "2i", 0.2442, 0.6369, 0.1842], ["O", "2i", 0.3742, 0.2802, 0.065]]}}, "values": {"formation_energy_eV_per_atom": -0.436, "energy_above_hull_meV_per_atom": 138, "cohesive_energy_eV_per_atom": 4.89, "band_gap_eV": 3.0, "gap_is_direct": false, "least_direct_gap_eV": 3.04, "density_g_per_cm3": 1.74, "volume_Å3_per_atom": 9.15, "magnetic_order": "none", "covalent_groups_of_non_metals_per_formula_unit": {"C7H6NO2": 2, "H2O": 2}, "dimensions_of_bonding": 0, "is_polar": false, "nearest_neighbours_Å": {"H–O": 0.98, "H–C": 1.08, "C–O": 1.24, "N–C": 1.33, "C–C": 1.39, "N–Zn": 2.1}, "neighbours": {"N": "2 C at 1.33 and 1.34 Å (120° apart) and 1 Zn at 2.10 Å", "H1, H2, H3, H4, H7 and H8": "1 C at 1.08 to 1.10 Å", "H5": "1 O at 0.99 Å, facing 1 O at 1.67 Å (O–H···O 160°)", "H6": "1 O at 0.98 Å, facing 1 O at 1.75 Å (O–H···O 157°)", "Zn": "2 N at 2.10 Å and 4 O at 2.11 Å [ZnN₂O₄ octahedron, angles 79 to 101°]", "C1": "1 N at 1.34 Å and 2 C at 1.39 and 1.51 Å", "C2 and C4": "1 H at 1.08 to 1.09 Å and 2 C at 1.39 Å (C–C–C 119 to 120°)", "C3": "2 O at 1.24 and 1.27 Å (126° apart) and 1 C at 1.51 Å", "C5": "1 H at 1.08 Å, 1 N at 1.33 Å and 1 C at 1.39 Å (N–C–C 123°)", "C6": "3 C (2 at 1.39 and 1 at 1.50 Å)", "C7": "3 H (2 at 1.09 and 1 at 1.10 Å) and 1 C at 1.50 Å", "O1": "1 C at 1.27 Å and 1 Zn at 2.11 Å (C–O–Zn 115°)", "O2": "1 C at 1.24 Å", "O3": "2 H at 0.98 and 0.99 Å (113° apart) and 1 Zn at 2.11 Å"}, "lowest_mixture_of_other_formulas": [{"formula": "NH3·H2O", "space_group": "Pbca", "share_of_atoms": 0.359, "formation_energy_eV_per_atom": -0.675}, {"formula": "C", "share_of_atoms": 0.359}, {"formula": "H2O", "space_group": "R-3", "share_of_atoms": 0.231, "formation_energy_eV_per_atom": -1.067, "structure_is_from": "the Materials Project"}, {"formula": "ZnO", "space_group": "P6_3mc", "share_of_atoms": 0.051, "formation_energy_eV_per_atom": -1.665, "structure_is_from": "the Materials Project"}], "energy_above_that_mixture_meV_per_atom": 138}, "measured": ["Measured at 298 K: a = 5.170 Å, b = 6.462 Å, c = 12.278 Å, α = 104.68°, β = 90.65° and γ = 109.49° (Du, Acta Crystallographica E, 2009; COD 2220512). The relaxed volume is 4.1% smaller. In the measured cell, the relaxed fractional coordinates put the farthest atom 0.56 Å from its measured place.", "Measured: volume 9.54 Å³/atom (298 K, diffraction)."], "notes_on_the_results": {"notes": ["DFT reaches this structure both by itself and after a learned potential has taken the relaxation's first steps. No distortion of lower symmetry was looked for, except any that an order of spins or orbitals brings, so the crystal may be unstable against one.", "The strongest bonds, judged by their lengths, form separate ZnC₁₄O₆N₂H₁₆ groups, and the shortest contact between those is H–O at 1.67 Å. Between atoms other than H it is O–O at 2.62 Å.", "No moments survive from a start with parallel spins.", "The band gap is indirect, from the zone-boundary point k = (0.5, 0, 0) to the zone-boundary point k = (0.5, −0.5, 0). The least direct gap lies at the zone-boundary point k = (0.5, −0.5, 0). Here k is in the reciprocal axes of the conventional cell."]}, "run_times": {"relaxation_and_ground_state": ["The learned potential PET-MAD, first guess at the structure, which DFT may not use (39 atoms): 41 s on 4 vCPUs (AMD EPYC).", "r²SCAN+rVV10 single point, 2 runs (39 atoms, 30 k-points, spin-polarised): 10 to 12 s each on 16 vCPUs (AMD EPYC).", "r²SCAN+rVV10 relaxation, 5 runs (39 atoms): from 5 s (30 k-points, 2 steps) to 22 s (30 k-points, 16 steps) on 16 vCPUs (AMD EPYC), summing to 80 s.", "r²SCAN+rVV10 single point with band energies, 2 runs (39 atoms, 30 k-points): 9 s (bands at 29 k-points) and 15 s (bands at 108 k-points) on 16 vCPUs (AMD EPYC).", "Together these used 36 vCPU-minutes."]}}